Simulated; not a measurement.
{"formula": "HgCdTe2", "space_group": "Cm", "property": "band gap under pressure", "method": {"name": "r²SCAN+rVV10, from cells of slightly less and more volume with the shape and atoms relaxed, at 0 K", "program": "dft", "known_error": "In our tests of r²SCAN on nine mostly stiff crystals without moments, the gap's dE/d ln V was on average 1.0 eV from the measured one and its dE/dP 7 meV per GPa, though a soft crystal's error per GPa can be many times that."}, "notes": ["The remaining notes are on the crystal's structure and ground state.", "The ground state's two gaps alone don't show whether spin–orbit coupling has inverted the bands.", "With spin–orbit coupling a gap in r²SCAN+rVV10 is usually too narrow, unless the bands are inverted, so it needn't be nearer the real one than the gap without."], "caution": "Some of these results are doubtful; see the notes after them.", "structure": {"cell": {"a": 17.09, "b": 4.605, "c": 7.965, "beta": 117.7}, "sites": [["Hg", "2a", 0, 0, 0], ["Hg", "2a", 0.25, 0, 0.5845], ["Cd", "2a", 0.4999, 0, 0.4989], ["Cd", "2a", 0.7499, 0, 0.0842], ["Te", "2a", 0.1871, 0, 0.1875], ["Te", "2a", 0.437, 0, 0.77], ["Te", "2a", 0.6866, 0, 0.688], ["Te", "2a", 0.9367, 0, 0.271]], "relaxed_in": "r²SCAN+rVV10", "starting_structure": "a calculated one from the Alexandria database"}, "values": {"gap_slope_with_pressure_meV_per_GPa": 62.3, "gap_slope_with_log_volume_eV": -2.65, "least_direct_gap_slope_with_log_volume_eV": -2.65, "hydrostatic_bulk_modulus_GPa": 42.6}, "ground_state": {"method": "r²SCAN+rVV10", "program": "dft", "energy_above_hull_meV_per_atom": 9, "band_gap_eV": 0.32, "band_gap_with_spin_orbit_eV": 0.08, "magnetic_order": "none"}, "notes_on_the_results": {"notes": ["With 1% less and more volume (steps of 0.01 in ln V), and the shape and atoms relaxed, the pressure changes by +0.44 and −0.42 GPa, which is a bulk modulus of 42.6 GPa. Each 1% of volume changes a by 0.32%, b by 0.35% and c by 0.34%, and the angles too.", "The r²SCAN+rVV10 gap changes by +27 meV when squeezed and by −26 meV when stretched, so dE/d ln V is −2.65 eV and dE/dP is 62.3 meV per GPa.", "The gap stays direct, so the least direct gap has nearly the same slope.", "Spin–orbit coupling more than halves the gap in r²SCAN+rVV10, so these values, which leave it out, may be far off.", "The remaining notes are on the crystal's structure and ground state.", "Another structure of this formula, one from the Materials Project in space group R3m, lies 5 meV per atom below the crystal.", "In r²SCAN+rVV10, a gap as narrow as this crystal's is often half the real one, or less."]}, "run_times": {"this_property": ["r²SCAN+rVV10 relaxation in a fixed cell, 7 runs (8 atoms, 135 k-points): from 12 s (1 step) to 21 s (4 steps) on 16 vCPUs (AMD EPYC), summing to 1.9 min.", "r²SCAN+rVV10 single point with band energies, 2 runs (8 atoms, 80 k-points, bands at 39 k-points): 25 to 26 s each on 4 vCPUs (AMD EPYC).", "r²SCAN+rVV10 single point with band energies (8 atoms, 80 k-points, bands at 39 k-points): 10 s on 16 vCPUs (AMD EPYC).", "Together these used 36 vCPU-minutes."]}}